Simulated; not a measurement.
{"formula": "(H3O)(HF)3F", "space_group": "P-1", "property": "phonon spectrum", "method": {"name": "harmonic phonons by finite displacements in r²SCAN+rVV10", "program": "The DFT code for the forces and phonopy 4.13 for the dynamical matrices, with our own scripts for the force constants, their interpolation and the sums", "known_error": "In our tests of r²SCAN on insulators without moments, the highest optical frequency at Γ, without any longitudinal shift, was typically 1.3% from the measured one (91 crystals) and the entropy at 298 K 1.2% (62), with nine in ten within about 6 and 4%, but one soft polar mode was 30% too low. Those tests had phonopy's usual interpolation, and not this one, which hasn't been tested against measurement. It's least sure for the softest sound waves, which it can make too stiff or too soft, and so for the displacements, above all in layers, chains or molecules."}, "notes": ["The force constants are from frozen waves at 8 distinct wavevectors, on a superlattice that is at least 10 Å across. One further wave was calculated apart, and the interpolation doesn't use it.", "The LO–TO splitting is from Born charges and ε∞ found by perturbation theory with r²SCAN.", "The optical frequencies at Γ are without the shift of the longitudinal modes.", "The sums over the modes are given whether or not the crystal survives to each temperature, and leave out anharmonicity and thermal expansion.", "The low modes, which move whole molecules or free atoms against one another, weren't tested against measurement.", "An instability between the calculated wavevectors could be missed, as could a weak one to a uniform strain.", "The Debye temperature is that of a Debye spectrum with the same mean frequency, and can lie far from the usual one, which rests on the sound waves.", "Wavevectors q are in the reciprocal axes of the conventional cell.", "The remaining notes are on the crystal's structure and ground state.", "In a crystal of molecules, the gap in r²SCAN+rVV10 was typically 35 to 45% narrower than by G₀W₀ in our tests."], "caution": "Some of these results are doubtful; see the notes after them.", "values": {"has_imaginary_modes": null, "highest_frequency_cm-1": 3340, "optical_frequencies_at_gamma_cm-1": [63, 72, 75, 84, 92, 99, 106, 107, 116, 120, 132, 142, 151, 167, 171, 216, 233, 256, 288, 317, 325, 335, 336, 425, 436, 487, 501, 629, 652, 654, 688, 770, 776, 821, 839, 905, 912, 935, 974, 1010, 1025, 1092, 1110, 1114, 1133, 1167, 1169, 1659, 1684, 1703, 1703, 2167, 2173, 2495, 2579, 2854, 2948, 3034, 3035, 3088, 3104, 3291, 3293], "highest_longitudinal_frequency_at_gamma_cm-1": 3340, "frequencies_at_zone_boundary_cm-1": {"q = (0, 1/2, 1/2)": [20, 54, 61, 62, 71, 76, 82, 94, 99, 104, 114, 115, 118, 131, 144, 145, 160, 170, 229, 231, 254, 311, 316, 329, 334, 352, 423, 438, 494, 497, 628, 650, 673, 684, 764, 773, 817, 841, 913, 917, 951, 972, 1014, 1041, 1101, 1110, 1123, 1131, 1172, 1204, 1664, 1672, 1696, 1711, 2186, 2199, 2495, 2601, 2873, 2950, 3051, 3076, 3102, 3123, 3289, 3300], "q = (0, 1/2, 0)": [33, 64, 69, 78, 80, 90, 91, 97, 98, 99, 104, 116, 118, 132, 144, 153, 162, 165, 232, 233, 256, 267, 306, 324, 337, 357, 441, 446, 487, 500, 638, 649, 672, 688, 758, 790, 830, 837, 909, 925, 952, 970, 1003, 1035, 1091, 1113, 1117, 1144, 1178, 1182, 1672, 1680, 1699, 1704, 2163, 2179, 2509, 2681, 2885, 2930, 3041, 3047, 3088, 3118, 3302, 3316], "q = (1/2, 1/2, 0)": [35, 45, 57, 75, 86, 89, 90, 96, 97, 101, 107, 112, 120, 127, 131, 147, 158, 163, 224, 249, 262, 284, 319, 330, 339, 354, 421, 430, 491, 522, 634, 644, 675, 682, 772, 772, 812, 850, 899, 932, 954, 959, 1016, 1034, 1092, 1107, 1129, 1132, 1174, 1182, 1672, 1672, 1696, 1705, 2217, 2333, 2500, 2580, 2901, 2908, 3035, 3045, 3096, 3126, 3293, 3310], "q = (0, 0, 1/2)": [38, 55, 58, 70, 71, 80, 96, 99, 100, 104, 113, 122, 127, 132, 141, 153, 156, 172, 215, 242, 265, 294, 313, 313, 343, 350, 428, 455, 484, 501, 642, 647, 671, 691, 775, 789, 837, 837, 897, 927, 933, 975, 1007, 1023, 1110, 1111, 1126, 1129, 1151, 1188, 1658, 1683, 1693, 1711, 2172, 2180, 2502, 2754, 2853, 2976, 3069, 3073, 3081, 3100, 3293, 3296], "q = (1/2, 0, 0)": [45, 52, 62, 71, 73, 78, 97, 102, 104, 111, 112, 118, 121, 127, 130, 156, 157, 165, 240, 244, 255, 276, 319, 330, 338, 349, 433, 438, 489, 509, 638, 648, 661, 692, 781, 786, 833, 849, 900, 928, 941, 955, 1016, 1016, 1097, 1114, 1121, 1128, 1157, 1186, 1662, 1678, 1701, 1701, 2192, 2341, 2520, 2631, 2886, 2952, 3043, 3046, 3081, 3150, 3296, 3299], "q = (1/2, 0, 1/2)": [48, 50, 62, 73, 78, 82, 87, 90, 92, 97, 106, 112, 115, 124, 132, 153, 162, 169, 233, 236, 246, 282, 328, 334, 345, 356, 434, 438, 489, 523, 633, 644, 662, 702, 774, 781, 822, 848, 904, 926, 944, 955, 1020, 1022, 1092, 1108, 1111, 1112, 1162, 1192, 1660, 1680, 1689, 1713, 2216, 2326, 2496, 2609, 2929, 2950, 3033, 3081, 3099, 3170, 3300, 3300], "q = (1/2, 1/2, 1/2)": [57, 65, 69, 69, 72, 84, 88, 99, 102, 104, 110, 113, 115, 126, 142, 145, 154, 178, 227, 242, 246, 282, 323, 325, 343, 348, 434, 446, 487, 503, 639, 649, 668, 691, 768, 777, 833, 839, 920, 922, 958, 960, 1011, 1023, 1094, 1106, 1106, 1111, 1175, 1195, 1667, 1672, 1692, 1711, 2218, 2260, 2500, 2668, 2913, 2943, 3047, 3055, 3089, 3128, 3295, 3298]}, "dispersion_cm-1": {"(ζ, 0, 0)": {"ζ = 0": [0, 0, 0, 66, 72, 75, 84, 92, 101, 106, 107, 116, 120, 132, 142, 151, 167, 171, 216, 256, 261, 289, 317, 325, 335, 378, 436, 440, 487, 518, 633, 652, 655, 688, 770, 796, 839, 841, 905, 915, 935, 974, 1010, 1025, 1108, 1114, 1127, 1133, 1168, 1169, 1659, 1684, 1703, 1704, 2173, 2345, 2495, 2657, 2896, 2948, 3034, 3063, 3088, 3113, 3291, 3293], "ζ = 1/4*": [35, 38, 57, 67, 77, 85, 91, 95, 96, 107, 108, 113, 120, 129, 143, 152, 159, 167, 223, 251, 260, 284, 313, 326, 340, 365, 434, 439, 489, 513, 637, 647, 660, 690, 776, 791, 830, 852, 902, 922, 937, 967, 1012, 1022, 1104, 1114, 1120, 1133, 1161, 1179, 1661, 1681, 1701, 1704, 2181, 2342, 2505, 2645, 2887, 2954, 3038, 3050, 3088, 3132, 3294, 3296], "ζ = 1/2": [45, 52, 62, 71, 73, 78, 97, 102, 104, 111, 112, 118, 121, 127, 130, 156, 157, 165, 240, 244, 255, 276, 319, 330, 338, 349, 433, 438, 489, 509, 638, 648, 661, 692, 781, 786, 833, 849, 900, 928, 941, 955, 1016, 1016, 1097, 1114, 1121, 1128, 1157, 1186, 1662, 1678, 1701, 1701, 2192, 2341, 2520, 2631, 2886, 2952, 3043, 3046, 3081, 3150, 3296, 3299]}, "(0, ζ, 0)": {"ζ = 0": [0, 0, 0, 64, 72, 75, 84, 92, 99, 106, 107, 116, 120, 132, 144, 151, 167, 171, 216, 233, 256, 290, 317, 325, 335, 367, 436, 445, 487, 505, 629, 652, 655, 688, 770, 794, 825, 839, 905, 924, 944, 974, 1010, 1032, 1092, 1114, 1132, 1133, 1169, 1187, 1659, 1686, 1703, 1705, 2171, 2173, 2495, 2677, 2881, 2948, 3034, 3060, 3088, 3109, 3293, 3328], "ζ = 1/4*": [29, 43, 54, 63, 78, 82, 89, 90, 98, 105, 108, 115, 121, 131, 142, 149, 164, 169, 223, 233, 255, 281, 311, 325, 337, 362, 438, 446, 487, 502, 634, 650, 663, 688, 764, 792, 828, 838, 907, 924, 947, 974, 1008, 1032, 1092, 1112, 1124, 1140, 1172, 1186, 1664, 1685, 1701, 1705, 2165, 2178, 2502, 2679, 2882, 2939, 3036, 3054, 3088, 3114, 3296, 3323], "ζ = 1/2": [33, 64, 69, 78, 80, 90, 91, 97, 98, 99, 104, 116, 118, 132, 144, 153, 162, 165, 232, 233, 256, 267, 306, 324, 337, 357, 441, 446, 487, 500, 638, 649, 672, 688, 758, 790, 830, 837, 909, 925, 952, 970, 1003, 1035, 1091, 1113, 1117, 1144, 1178, 1182, 1672, 1680, 1699, 1704, 2163, 2179, 2509, 2681, 2885, 2930, 3041, 3047, 3088, 3118, 3302, 3316]}, "(0, 0, ζ)": {"ζ = 0": [0, 0, 0, 67, 72, 75, 84, 92, 101, 106, 107, 117, 120, 132, 142, 151, 167, 172, 216, 256, 258, 291, 317, 325, 335, 359, 436, 447, 487, 503, 629, 652, 666, 688, 770, 797, 832, 839, 905, 912, 936, 974, 1010, 1027, 1109, 1114, 1121, 1133, 1168, 1169, 1659, 1685, 1703, 1703, 2173, 2182, 2495, 2773, 2855, 2948, 3034, 3084, 3088, 3125, 3293, 3299], "ζ = 1/4*": [25, 36, 55, 67, 74, 79, 87, 88, 101, 105, 116, 119, 121, 131, 142, 152, 161, 173, 215, 249, 262, 293, 315, 319, 337, 357, 431, 452, 486, 502, 635, 650, 668, 690, 772, 794, 833, 840, 900, 920, 935, 975, 1009, 1025, 1109, 1114, 1120, 1135, 1155, 1183, 1658, 1684, 1696, 1709, 2173, 2181, 2498, 2763, 2854, 2963, 3046, 3078, 3088, 3115, 3292, 3298], "ζ = 1/2": [38, 55, 58, 70, 71, 80, 96, 99, 100, 104, 113, 122, 127, 132, 141, 153, 156, 172, 215, 242, 265, 294, 313, 313, 343, 350, 428, 455, 484, 501, 642, 647, 671, 691, 775, 789, 837, 837, 897, 927, 933, 975, 1007, 1023, 1110, 1111, 1126, 1129, 1151, 1188, 1658, 1683, 1693, 1711, 2172, 2180, 2502, 2754, 2853, 2976, 3069, 3073, 3081, 3100, 3293, 3296]}}, "density_of_states": {"bin_width_cm-1": 200, "percent_of_modes": [27, 12, 6, 9, 9, 12, 0, 0, 6, 0, 1, 2, 2, 1, 3, 6, 3]}, "mean_frequency_cm-1": 995, "mean_frequency_by_element_cm-1": {"O": 479, "H": 1578, "F": 249}, "debye_temperature_of_the_mean_frequency_K": 1908, "widest_gap_cm-1": 450, "branch_groups": [{"branches": 18, "range_cm-1": [0, 180], "kinetic_energy_percent": {"F": 83, "O": 13}}, {"branches": 8, "range_cm-1": [213, 388], "kinetic_energy_percent": {"F": 60, "O": 31}}, {"branches": 2, "range_cm-1": [421, 459], "kinetic_energy_percent": {"F": 81, "O": 12}}, {"branches": 2, "range_cm-1": [484, 531], "kinetic_energy_percent": {"F": 90}}, {"branches": 4, "range_cm-1": [628, 702], "kinetic_energy_percent": {"H": 96}}, {"branches": 2, "range_cm-1": [758, 802], "kinetic_energy_percent": {"H": 97}}, {"branches": 2, "range_cm-1": [812, 852], "kinetic_energy_percent": {"H": 97}}, {"branches": 4, "range_cm-1": [897, 975], "kinetic_energy_percent": {"H": 97}}, {"branches": 2, "range_cm-1": [1003, 1041], "kinetic_energy_percent": {"H": 96}}, {"branches": 6, "range_cm-1": [1091, 1212], "kinetic_energy_percent": {"H": 94}}, {"branches": 4, "range_cm-1": [1658, 1713], "kinetic_energy_percent": {"H": 96}}, {"branches": 3, "range_cm-1": [2163, 2520], "kinetic_energy_percent": {"H": 92}}, {"branches": 1, "range_cm-1": [2579, 2800], "kinetic_energy_percent": {"H": 93}}, {"branches": 2, "range_cm-1": [2853, 2977], "kinetic_energy_percent": {"H": 94}}, {"branches": 4, "range_cm-1": [3027, 3225], "kinetic_energy_percent": {"H": 94}}, {"branches": 2, "range_cm-1": [3286, 3340], "kinetic_energy_percent": {"H": 95}}], "zero_point_energy_meV_per_atom": 185.0, "vibrational_free_energy_meV_per_atom": {"50 K": 185, "100 K": 183, "200 K": 174, "298 K": 160, "600 K": 94, "1000 K": -33}, "vibrational_entropy_J_per_K_mol_atoms": {"50 K": 2.1, "100 K": 5.6, "200 K": 11.2, "298 K": 15.6, "600 K": 25.7, "1000 K": 35.2}, "isochoric_heat_capacity_J_per_K_mol_atoms": {"50 K": 3.6, "100 K": 6.6, "200 K": 9.8, "298 K": 12.2, "600 K": 16.8, "1000 K": 20.0}, "isochoric_specific_heat_at_298_K_J_per_g_K": 1.37, "mean_on_site_force_constant_N_per_m": {"O": 719, "H": 201, "F": 206}, "rms_displacement_along_one_axis_at_298_K_Å": null, "rms_displacement_along_one_axis_at_0_K_Å": null, "rms_displacement_by_axis_at_298_K_Å": null}, "structure": {"cell": {"a": 5.374, "b": 6.049, "c": 6.731, "alpha": 101.04, "beta": 114.83, "gamma": 106.97}, "sites": [["O", "2i", 0.1044, 0.1596, 0.3952], ["H", "2i", 0.0737, 0.2713, 0.503], ["H", "2i", 0.0994, 0.9739, 0.74], ["H", "2i", 0.1044, 0.6794, 0.2479], ["H", "2i", 0.2246, 0.2583, 0.3363], ["H", "2i", 0.3774, 0.8117, 0.104], ["H", "2i", 0.4138, 0.3113, 0.1152], ["F", "2i", 0.03, 0.5964, 0.3351], ["F", "2i", 0.1966, 0.8152, 0.1173], ["F", "2i", 0.3849, 0.1792, 0.9118], ["F", "2i", 0.4288, 0.4046, 0.2618]], "relaxed_in": "r²SCAN+rVV10", "starting_structure": "a calculated one from the Materials Project"}, "ground_state": {"method": "r²SCAN+rVV10", "program": "dft", "energy_above_hull_meV_per_atom": 0, "magnetic_order": "none"}, "notes_on_the_results": {"notes": ["For the interpolation, each force constant, apart from the dipoles' part, which is summed by Ewald's method, is shared among its pair's periodic images, with weights that fall as the seventh power of their distance, and the shares are then adjusted to meet Born and Huang's conditions of rotational invariance and zero stress. That leaves the modes at the superlattice's own wavevectors as they were calculated.", "Calculated apart, the lowest mode is 22 cm⁻¹ at q = (1/4, −1/4, 1/4), where the interpolation gives 22.", "The mode of 20 cm⁻¹ at q = (0, 1/2, 1/2) is within the calculation's noise of zero, and so might be imaginary.", "The zone's boundary is listed only where a wave doubles the cell. The softest mode there has 88% of its kinetic energy on F. F moves furthest.", "A mode at Γ or on the zone's boundary is too soft, beside the calculation's noise, to be sure of its frequency or that it's real, so the displacements are unsettled and may be far off, and the sums at 50 to 200 K are less sure than the rest.", "The dispersion's lines are in the reciprocal axes of the conventional cell, and run from Γ up to the wave that doubles the primitive cell. A point with * is interpolated, which is least sure for the lowest branches, and can make a real mode imaginary, or an imaginary one real. At ζ = 0 the longitudinal modes have their shift for that direction."]}, "run_times": {"this_property": ["r²SCAN+rVV10 single point, 332 runs: from 4 s (22 atoms, 64 k-points) to 45 s (88 atoms, 18 k-points) on 16 vCPUs, summing to 68 min.", "r²SCAN DFPT permittivity and Born charges with their ground state (22 atoms, 64 k-points, further k-points of its own for the field's response): 12 s on 16 vCPUs (Intel Xeon).", "phonopy, phonon spectrum and thermal properties from given force constants (22 atoms): 15 s on 4 vCPUs (AMD EPYC).", "phonopy, phonon spectrum and thermal properties from given force constants (22 atoms): 2.5 min on 1 vCPU (Intel Xeon).", "phonopy, phonon density of states from given force constants (22 atoms): 59 s on 1 vCPU (Intel Xeon).", "phonopy, phonon dispersion from given force constants (22 atoms): 1 s on 1 vCPU (Intel Xeon).", "Together these used 18 vCPU-hours."]}}